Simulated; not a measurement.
{"formula": "Ca3SiO4Br2", "space_group": "P-1", "property": "orbital make-up of the electronic states", "method": {"name": "r²SCAN, with Löwdin's projections of the states", "program": "our DFT code", "known_error": "In our tests on 61 crystals, our DFT code and VASP agreed within 0.05 eV on a centre and 1 point on a share nine times in ten, but another choice of orbitals often changes a share by 10 to 60% of itself, and typically moves a centre by 0.1 eV, or by 0.3 for an early metal's d and 0.7 for a metal's p."}, "notes": ["Our DFT code projects the states on free atoms' orbitals, made orthogonal by Löwdin's method, and our own script averages over energy, so counts and shares are approximate.", "A shell's centre is the mean energy of the middle 80% of its filled states, over all its element's atoms, and its marks are the means around their 10% and 90% points. Its count includes its share of the bonds, so a formally empty shell has one too.", "What a shell has below the lowest energy that is counted, as in the 2s bands of N, O and F, is left out, so its count can be short.", "Energies are from the valence-band top, and states are counted down to −12 eV. A shell may have gaps between its marks, so its centre is a mean and needn't be a level. Weight in a distant band can pull a mark far out, and the centre too.", "The shares of the highest filled and the lowest empty state are means over any states that are degenerate with them. Those within 0.3 eV can differ, since a flatter band nearby can outweigh that state.", "The empty d shell of Ca is projected on for the shares, and not for the counts.", "The d shell of Ca is wide enough to take in part of the neighbours' states, so its weight in the filled states can be too high.", "These states are calculated without spin–orbit coupling, which would split Br 4p.", "The remaining notes are on the crystal's structure and ground state.", "The gap in r²SCAN is typically 20 to 30% too narrow, by our tests."], "caution": "Some of these results are doubtful; see the notes after them.", "structure": {"cell": {"a": 5.962, "b": 7.598, "c": 8.407, "alpha": 103.02, "beta": 104.9, "gamma": 90.15}, "sites": [["Ca", "2i", 0.1231, 0.26, 0.0298], ["Ca", "2i", 0.3172, 0.9232, 0.7003], ["Ca", "2i", 0.321, 0.4252, 0.6988], ["Si", "2i", 0.3782, 0.746, 0.9876], ["O", "2i", 0.2145, 0.9142, 0.9665], ["O", "2i", 0.2169, 0.566, 0.9684], ["O", "2i", 0.3991, 0.2108, 0.8447], ["O", "2i", 0.4902, 0.7053, 0.8231], ["Br", "2i", 0.2055, 0.6011, 0.3963], ["Br", "2i", 0.2116, 0.0971, 0.3994]], "relaxed_in": "r²SCAN", "starting_structure": "a calculated one from the Materials Cloud three-dimensional crystals database, as copied in the data set Massive Atomic Diversity"}, "values": {"filled_shells": {"Si 3p": {"electrons_per_atom": 0.9, "centre_eV": -3.44, "lower_mark_eV": -3.8, "upper_mark_eV": -2.0}, "O 2p": {"electrons_per_atom": 5.3, "centre_eV": -1.87, "lower_mark_eV": -4.1, "upper_mark_eV": -0.3}, "Br 4p": {"electrons_per_atom": 5.7, "centre_eV": -1.43, "lower_mark_eV": -2.5, "upper_mark_eV": -0.5}}, "shares_within_0.3_eV_of_the_valence_band_top_percent": {"O 2p": 75, "Br 4p": 20, "Ca 3d": 3, "the rest": 1}, "shares_within_0.3_eV_of_the_conduction_band_bottom_percent": {"Ca 3d": 15, "Br 4p": 2, "O 2p": 1, "Si 3p": 1, "the rest": 81}, "shares_of_the_highest_filled_state_percent": {"Br 4p": 79, "O 2p": 20, "Ca 3d": 1, "the rest": 1}, "shares_of_the_lowest_empty_state_percent": {"Ca 3d": 12, "Si 3p": 1, "the rest": 86}}, "ground_state": {"method": "r²SCAN", "program": "our DFT code", "energy_above_hull_meV_per_atom": 17, "magnetic_order": "none"}, "notes_on_the_results": {"notes": ["The rest of the states lies in shells that aren't named, such as most elements' outer s, or in no orbital, as between the atoms. At the conduction-band bottom it is so large that the named shells are a poor description. Most metals' empty p shells aren't projected on, so their neighbours' counts and shares take in part of that weight.", "The remaining notes are on the crystal's structure and ground state.", "The crystal lies 17 meV per atom above another structure of this formula, one built by analogy with a form of Ca₃SiO₄Cl₂, in space group P2_1/c."]}, "run_times": {"this_property": ["Our DFT code, r²SCAN single point with density of states, 2 runs (20 atoms, 80 k-points, 560-point k-mesh for the density of states): 63 to 76 s each on 16 vCPUs (AMD EPYC).", "Of these, the runs added for the analysis of the shells (methods run: r²SCAN) used 17 vCPU-minutes.", "Of these, the runs added for the analysis of the band edges (methods run: r²SCAN) used 20 vCPU-minutes.", "A calculation may also rest on runs that weren't added for it."]}}